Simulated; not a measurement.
{"formula": "NaY2IrO6", "space_group": "P2_1/c", "property": "magnetic ordering temperature, exchange couplings and magnons", "method": {"name": "r²SCAN fit to collinear orders' energies, with a classical Monte Carlo", "program": "The DFT code and UppASD 6.0.2", "known_error": "On insulators in our tests, it came within a quarter of the measured ordering temperature for 8 of 17, and was mostly too high."}, "notes": ["These values belong to the calculated collinear order, which may well not be the real one, and another order would have others.", "The couplings are from the energies of collinear orders, with the relaxed crystal held. 18 runs were made, in cells of up to 40 atoms. The k-meshes have 45 to 90 points.", "The Curie–Weiss temperature is much rougher than an ordering temperature, and can have the wrong sign where couplings compete.", "A coupling's neighbours are the number of such pairs that an atom of its first site has, on average.", "With the same couplings, quantum spins S would have mean-field and Curie–Weiss temperatures (S + 1)/S times as large as these classical ones.", "The values leave out spin–orbit coupling.", "The remaining notes are on the crystal's structure and ground state.", "The magnetic orders were compared without spin–orbit coupling, which is strong on Ir, and can change which is lowest.", "r²SCAN can choose the wrong magnetic order, or give one to a crystal that really has none."], "caution": "Some of these results are doubtful; see the notes after them.", "structure": {"cell": {"a": 5.381, "b": 5.77, "c": 9.314, "beta": 122.67}, "sites": [["Na", "2a", 0, 0, 0], ["Y", "4e", 0.2171, 0.0748, 0.7397], ["Ir", "2d", 0.5, 0, 0.5], ["O", "4e", 0.1391, 0.1738, 0.4419], ["O", "4e", 0.2659, 0.7198, 0.4208], ["O", "4e", 0.4043, 0.0666, 0.2655]], "relaxed_in": "r²SCAN", "starting_structure": "a guess, made by putting other elements into another crystal's structure, and relaxing or resizing it with learned potentials"}, "values": {"neel_temperature_K": null, "mean_field_temperature_K": null, "curie_weiss_temperature_K": -1.9, "model_keeps_the_order": null, "magnon_bandwidth_meV": null, "mean_spins_with_what_they_induce_μB": {"Ir": 2.0}, "chief_couplings": [{"pair": "Ir–Ir", "distance_Å": 5.38, "neighbours": 2, "spins": "opposed", "J_meV": 1.3}, {"pair": "Ir–Ir", "distance_Å": 5.48, "neighbours": 4, "spins": "opposed", "J_meV": -2.21}, {"pair": "Ir–Ir", "distance_Å": 5.65, "neighbours": 4, "spins": "parallel", "J_meV": 3.09}, {"pair": "Ir–Ir", "distance_Å": 5.77, "neighbours": 2, "spins": "parallel", "J_meV": -3.29}]}, "ground_state": {"method": "r²SCAN", "program": "dft", "energy_above_hull_meV_per_atom": 38, "magnetic_order": "antiferromagnetic"}, "notes_on_the_results": {"notes": ["They are fitted to E = −Σ J e·e over pairs of unit vectors, so a positive J favours parallel spins. There are 7 couplings, out to 9.3 Å, which take in those of longer bonds. Of the couplings, 3 are too small to tell from none, and taken as none. The fit has no separate term for 2 bonds within that reach, the shortest at 7.89 Å, so their couplings are either missing or taken in by others. The fit misses the energies by 0.13 meV per spin, where those energies span 21 meV per spin.", "All of one atom's couplings add up to: Ir +12.0 meV. In such a sum each counts as positive where it favours this order. In the model, parallel spins lie 6.2 meV per spin above this order, with the structure held.", "Cooled in UppASD, the model ends in a spiral or canted state, 0.25 meV per spin below this order. That gain is 4.0% of the cooled state's energy. In that state the Ir–Ir pairs at 5.65 Å that are parallel in this order have a mean cosine of +0.81, and the Ir–Ir pairs at 5.77 Å that are parallel in this order have a mean cosine of +0.31. The gain is under twice what the fit misses its own energies by, so it doesn't show which state is really lower.", "In a classical Monte Carlo (UppASD) the cooled state orders at 24 K, against 48 K in mean field. Since that state isn't the collinear order that was calculated, neither of its temperatures is given as a value.", "The remaining notes are on the crystal's structure and ground state.", "The ground state's band edges weren't searched for again with spin–orbit coupling, so its gap with that may be too wide.", "Without a U, the gap in r²SCAN of a compound with moments on an open d shell can be several times too narrow.", "By the formula's charges, its Ir has four 5d electrons, and in an octahedron spin–orbit coupling usually leaves such an ion with no moment (J = 0). So the real crystal may well have no moments on Ir, and no order of them. In our tests K₂OsBr₆ and Ba₂YIrO₆ kept their moments even with the coupling, though both are really non-magnetic (Warzanowski et al., doi:10.1103/PhysRevB.108.125120, 2023; and Hammerath et al., arXiv:1707.06027, 2017)."]}, "run_times": {"this_property": ["r²SCAN single point, 18 runs (spin-polarised): from 11 s (40 atoms, 48 k-points) to 84 s (40 atoms, 45 k-points) on 16 vCPUs, summing to 10 min.", "UppASD, classical Heisenberg Monte Carlo temperature scan with the model's ground state (4 spins and 24 couplings per cell, supercells of some thousands of spins): 27 s on 16 vCPUs (AMD EPYC).", "Together these used 2.8 vCPU-hours."]}}